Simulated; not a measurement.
{"formula": "CsLuNb6Cl18", "space_group": "P-31c", "property": "refractive index and optical absorption", "method": {"name": "r²SCAN by independent particles, moved to HSE06's gap, without excitons, local fields, phonons or spin–orbit coupling", "program": "dft", "known_error": "In our tests on 54 crystals with direct gaps over 1.2 eV, it missed the refractive index measured below the gap by 3% on average, while Abbe numbers were about a quarter too high, and absorption near the edge was often only half the measured."}, "notes": ["The onsets share the error of HSE06's gap. We have no test on such crystals, and in our tests on other compounds of early transition metals HSE06 was usually wider than the measured gap, mostly an edge of absorption, by 0.4 to 1.0 eV."], "values": {"refractive_index_at_long_wavelengths": 2.49, "electronic_permittivity": 6.2, "refractive_index_at_589_nm": 1.97, "refractive_index_at_589_nm_by_polarisation": {"across c": 1.97, "along c": 1.98}, "birefringence_at_long_wavelengths": 0.041, "birefringence_at_589_nm": 0.009, "abbe_number": null, "onset_of_direct_absorption_at_1_per_μm_eV": 1.46, "onset_above_band_gap_eV": 0.0, "onset_of_direct_absorption_at_10_per_μm_eV": 1.48, "direct_absorption_at_589_nm_per_μm": 0, "efficiency_of_an_ideal_solar_cell_0.5_μm_thick_by_direct_absorption_percent": 19.5}, "structure": {"cell": {"a": 9.301, "c": 17.317}, "sites": [["Cs", "2c", "1/3", "2/3", 0.25], ["Lu", "2d", "2/3", "1/3", 0.25], ["Nb", "12i", 0.0424, 0.198, 0.9316], ["Cl", "12i", 0.0492, 0.2354, 0.1609], ["Cl", "12i", 0.0922, 0.4515, 0.8372], ["Cl", "12i", 0.1373, 0.4181, 0.4988]], "relaxed_in": "r²SCAN", "starting_structure": "a measured one from the Crystallography Open Database"}, "ground_state": {"method": "r²SCAN", "program": "dft", "energy_above_hull_meV_per_atom": 0, "magnetic_order": "none"}, "notes_on_the_results": {"notes": ["Every transition is moved up by 0.38 eV, which makes the least direct gap 1.46 eV, as in HSE06. That is also its band gap.", "The transition across r²SCAN's least direct gap, at Γ, is weak: its Kane energy 2|p|²/m is 0.43 eV, as a mean over polarisations (0.00 across c and 1.3 along c). The first transition at that point whose mean Kane energy is 1 eV or more lies 1.75 eV higher. But absorption is strong just above that gap, so the transition across the least direct gap doesn't describe the edge.", "The polarisations' onsets lie close together: their spread, from where one reaches 1 per μm to where all do, is 0.02 eV.", "Up to 8 eV, the mean ε₂, smoothed by 0.1 eV, has 7 peaks, of which the lowest in energy and the most prominent are 8.3 at 1.6 eV, 10 at 3.3 eV, 11 at 4.9 eV and 3.9 at 7.0 eV.", "The mean index rises by 1.2606 from 656 to 486 nm, for an Abbe number of 0.8, which doesn't count, since the crystal absorbs at or near those wavelengths.", "Sunlight (AM1.5G) offers 30.4 mA/cm² above the band gap of 1.46 eV, of which a film 500 nm thick on a mirror, with no reflection at its front, absorbs 18.4. With only the radiative loss of a perfect absorber with that gap, a film's efficiency would be 19.5%.", "The remaining notes are on the crystal's structure and ground state.", "At its size, the gap in r²SCAN is typically 20 to 40% too narrow, by our tests, and can be under half the real one."]}, "run_times": {"this_property": ["HSE06 single point with band energies (52 atoms, 4 k-points, bands at 2 k-points): 35 s on 32 vCPUs (AMD EPYC).", "r²SCAN single point with independent-particle optics (52 atoms, 18 k-points, 543 bands, k·p interpolation between the k-points): 1.7 min on 16 vCPUs (AMD EPYC).", "r²SCAN single point with independent-particle optics (52 atoms, 18 k-points, 1 k-point for the optics, 146 empty bands): 43 s on 16 vCPUs (AMD EPYC).", "Together these used 57 vCPU-minutes."]}}